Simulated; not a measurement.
{"formula": "Cs4SrH6", "space_group": "R-3c", "property": "Bader charges", "method": {"name": "r²SCAN+rVV10, with Bader's analysis of the density", "program": "our DFT code", "known_error": "In our tests on over 100 crystals, our DFT code's and VASP's mean charges of an element differed by 0.01 e in the median, and by about 0.3 e at most, in perchlorates, where our DFT code's match a calculation with all the electrons."}, "notes": ["A Bader charge is not an oxidation state: in a salt it's usually smaller, and in an alloy it also counts how the atoms share the space.", "Our own script averages the atoms' charges, and gives any maximum of the density on a bond between two like atoms of a non-metal or metalloid to those atoms.", "The remaining notes are on the crystal's structure and ground state.", "The gap in r²SCAN+rVV10 is typically 20 to 30% too narrow, by our tests."], "structure": {"cell": {"a": 11.797, "c": 14.938}, "sites": [["Cs", "6a", 0, 0, 0.25], ["Cs", "18e", 0.3604, 0, 0.25], ["Sr", "6b", 0, 0, 0], ["H", "36f", 0.0198, 0.1783, 0.4029]], "relaxed_in": "r²SCAN+rVV10", "starting_structure": "a calculated one from the Alexandria database"}, "values": {"mean_charges_e": {"Cs": 0.76, "Sr": 1.49, "H": -0.76}, "mean_basin_volumes_Å3": {"Cs": 41.2, "Sr": 19.8, "H": 18.4}}, "ground_state": {"method": "r²SCAN+rVV10", "program": "our DFT code", "energy_above_hull_meV_per_atom": 34, "magnetic_order": "none"}, "run_times": {"this_property": ["Our DFT code, r²SCAN+rVV10 single point with Bader charges (22 atoms, 80 k-points): 9 s on 16 vCPUs (Intel Xeon)."]}}